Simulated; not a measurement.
{"formula": "Na2AlUS5", "space_group": "Cmc2_1", "property": "Bader charges", "method": {"name": "r²SCAN, with Bader's analysis of the density", "program": "our DFT code", "known_error": "In our tests on over 100 crystals, our DFT code's and VASP's mean charges of an element differed by 0.01 e in the median, and by about 0.3 e at most, in perchlorates, where our DFT code's match a calculation with all the electrons."}, "notes": ["Sites are numbered by element in the order of the structure's list, and are given only where an element's atoms differ by 0.05 e or more.", "A Bader charge is not an oxidation state: in a salt it's usually smaller, and in an alloy it also counts how the atoms share the space.", "Our own script averages the atoms' charges, and gives any maximum of the density on a bond between two like atoms of a non-metal or metalloid to those atoms.", "The values leave out spin–orbit coupling.", "The remaining notes are on the crystal's structure and ground state.", "A partly filled 5f shell has several states in r²SCAN, and a calculation can end in one that is up to 0.1 eV per atom above the lowest, with another gap and another ranking of the magnetic orders.", "The ground state's moments on uranium are the spins alone, without the orbital moments that spin–orbit coupling brings. The real moments on uranium, and their order, may be quite different, or they may vanish.", "r²SCAN puts the filled 5f levels of uranium too high and the empty ones too low, so the real gap may be much wider than r²SCAN's.", "With spin–orbit coupling a gap in r²SCAN is usually too narrow, so it needn't be nearer the real one than the gap without.", "r²SCAN can choose the wrong magnetic order, or give one to a crystal that really has none."], "structure": {"cell": {"a": 3.934, "b": 16.875, "c": 13.096}, "sites": [["Na", "4a", 0, 0.0811, 0], ["Na", "4a", 0, 0.105, 0.3184], ["Al", "4a", 0, 0.428, 0.2413], ["U", "4a", 0, 0.2251, 0.6236], ["S", "4a", 0, 0.063, 0.6411], ["S", "4a", 0, 0.279, 0.9934], ["S", "4a", 0, 0.2918, 0.2633], ["S", "4a", 0, 0.3689, 0.6501], ["S", "4a", 0, 0.4943, 0.3806]], "relaxed_in": "r²SCAN", "starting_structure": "a calculated one from the Alexandria database"}, "values": {"mean_charges_e": {"Na": 0.88, "Al": 2.32, "U": 2.17, "S": -1.25}, "charges_of_unlike_sites_e": {"S1": -1.4, "S2": -1.01, "S3": -1.21, "S4": -1.07, "S5": -1.54}, "mean_basin_volumes_Å3": {"Na": 10.3, "Al": 5.5, "U": 18.5, "S": 34.5}}, "ground_state": {"method": "r²SCAN", "program": "our DFT code", "energy_above_hull_meV_per_atom": 89, "magnetic_order": "antiferromagnetic"}, "run_times": {"this_property": ["Our DFT code, r²SCAN single point with Bader charges (36 atoms, 72 k-points, spin-polarised): 2.1 min on 16 vCPUs (Intel Xeon)."]}}